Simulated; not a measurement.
{"formula": "KNiF3", "space_group": "Pm-3m", "property": "band gap", "method": {"name": "HSE06, without phonons or spin–orbit coupling", "program": "dft", "known_error": "In our tests on 44 magnetic insulators of 3d metals, HSE06 missed the measured gap, mostly an edge of absorption, by 0.7 eV on average, and was usually too wide."}, "notes": ["Whether the gap is direct is judged in the zone of the magnetic cell, which is twice as large as the crystal's primitive cell and folds its bands.", "Excitations within a partly filled d shell can absorb light far below this gap.", "The remaining notes are on the crystal's structure and ground state.", "r²SCAN+U can choose the wrong magnetic order, or give one to a crystal that really has none."], "caution": "The crystal's structure or ground state is in some doubt; see the notes after the results.", "values": {"band_gap_eV": 6.2, "gap_type": "direct", "least_direct_gap_eV": 6.2, "sizes_of_the_largest_moments_within_atomic_spheres_μB": {"Ni": 1.75}}, "measured": ["Measured: band gap 6.2 eV (cubic perovskite, approximate value).", "Measured: ordered moment 2.2 μB (perovskite, for Ni).", "Measured: ordered moment 1.9 μB (perovskite, for Ni, neutron diffraction)."], "structure": {"cell": {"a": 4.016}, "sites": [["K", "1a", 0, 0, 0], ["Ni", "1b", 0.5, 0.5, 0.5], ["F", "3c", 0, 0.5, 0.5]], "relaxed_in": "r²SCAN+U (U = 2.4 eV on Ni)", "starting_structure": "a measured one from the Crystallography Open Database"}, "ground_state": {"method": "r²SCAN+U", "program": "dft", "energy_above_hull_meV_per_atom": 0, "band_gap_eV": 5.11, "magnetic_order": "antiferromagnetic"}, "notes_on_the_results": {"notes": ["The remaining notes are on the crystal's structure and ground state.", "Learned potentials relaxed some other structures of this formula and put them higher, and DFT didn't calculate them, so one may still be lower."]}, "run_times": {"this_property": ["HSE06 single point (10 atoms, 4×4×4 k-mesh, spin-polarised): 9 s on 16 vCPUs (Intel Xeon)."]}}